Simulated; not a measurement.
{"formula": "SrRhTeO6", "space_group": "P312", "property": "a calculation that gave no result", "of": {"calculation": "magnetocrystalline anisotropy", "settings": {"functional": "r2SCAN", "self-consistent": false}}, "method": {"name": "magnetocrystalline anisotropy, for the crystal as relaxed in r²SCAN", "program": "dft"}, "notes": ["The remaining notes are on the crystal's structure and ground state.", "The magnetic orders were compared without spin–orbit coupling, which is strong on Rh, and can change which is lowest.", "r²SCAN can choose the wrong magnetic order, or give one to a crystal that really has none."], "caution": "The crystal's structure or ground state is in some doubt; see the notes after the results.", "structure": {"cell": {"a": 5.209, "c": 5.4}, "sites": [["Sr", "1a", 0, 0, 0], ["Rh", "1d", "1/3", "2/3", 0.5], ["Te", "1f", "2/3", "1/3", 0.5], ["O", "6l", 0.3778, 0.0073, 0.7012]], "relaxed_in": "r²SCAN", "starting_structure": "a calculated one, made by putting other elements into a structure from the Materials Project or the Crystallography Open Database and relaxing it with the learned potential PET-OMat"}, "ground_state": {"method": "r²SCAN", "program": "dft", "energy_above_hull_meV_per_atom": 9, "magnetic_order": "ferromagnetic", "kind_of_order_is_decided_in_this_method": false}, "notes_on_the_results": {"notes": ["The anisotropy is not settled, since second variation couldn't be solved, and self-consistent runs alone aren't made for an order of so low a symmetry. The finest k-mesh has 135 points, with a smearing of 0.05 eV.", "The remaining notes are on the crystal's structure and ground state.", "The magnetic order is undecided, since the lowest states are too close to rank with confidence.", "A distortion to a lower symmetry strains the crystal by up to 1.4% and shifts atoms by up to 0.05 Å, which is averaged out in the structure that is given.", "Without a U, the gap in r²SCAN of a compound with moments on an open d shell can be several times too narrow."]}, "run_times": {"this_calculation": ["r²SCAN single point with force-theorem magnetic anisotropy, stopped by an error (9 atoms, 135 k-points, spin-polarised): 28 s on 16 vCPUs (AMD EPYC).", "r²SCAN single point (9 atoms, 135 k-points, spin-polarised): 45 s on 4 vCPUs (AMD EPYC).", "pymatgen, Ewald sums of magnetic dipoles: 2 s on 4 vCPUs (AMD EPYC).", "Together these used 11 vCPU-minutes."]}}